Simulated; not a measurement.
{"formula": "AgNb4S8", "space_group": "R3m", "property": "magnetic moments under pressure", "method": {"name": "r²SCAN+rVV10, from cells of slightly less and more volume with the shape and atoms relaxed, at 0 K", "program": "dft", "known_error": "In our tests of r²SCAN on three strongly magnetic metals, the net moment's fall with pressure was within 12% of the measured one in two of them, but three times too small in YFe₂, and in 29 crystals whose d ln m/d ln V was 1 or more, another meta-GGA found no magnetic order in half, and typically differed by a factor of two in the rest."}, "notes": ["Its molecules, chains or layers are only weakly bound to one another, so the modulus, and any slope per GPa, is rough.", "The remaining notes are on the crystal's structure and ground state.", "r²SCAN+rVV10 can give a metal moments that are too large, or that the real one lacks, and can choose the wrong order."], "caution": "Some of these results are doubtful; see the notes after them.", "structure": {"cell": {"a": 3.355, "c": 76.315}, "sites": [["Ag", "3a", 0, 0, 0], ["Nb", "3a", 0, 0, 0.0449], ["Nb", "3a", 0, 0, 0.1231], ["Nb", "3a", 0, 0, 0.5369], ["Nb", "3a", 0, 0, 0.6147], ["S", "3a", 0, 0, 0.1831], ["S", "3a", 0, 0, 0.2239], ["S", "3a", 0, 0, 0.4361], ["S", "3a", 0, 0, 0.4768], ["S", "3a", 0, 0, 0.6908], ["S", "3a", 0, 0, 0.7314], ["S", "3a", 0, 0, 0.9283], ["S", "3a", 0, 0, 0.9685]], "relaxed_in": "r²SCAN+rVV10", "starting_structure": "a calculated one from the Materials Project"}, "values": {"log_moment_slope_with_log_volume": null, "hydrostatic_bulk_modulus_GPa": 48.6}, "ground_state": {"method": "r²SCAN+rVV10", "program": "dft", "energy_above_hull_meV_per_atom": 8, "magnetic_order": "ferromagnetic", "kind_of_order_is_decided_in_this_method": false}, "notes_on_the_results": {"notes": ["With 2% less and more volume (steps of 0.02 in ln V), and the shape and atoms relaxed, in the same magnetic order, the pressure changes by +1.09 and −0.85 GPa, which is a bulk modulus of 48.6 GPa. Each 1% of volume changes a by 0.17% and c by 0.67%.", "The integral of the spin density's size, which is 0.15 μB per atom, changes by −1.33% when squeezed and by +0.54% when stretched. Those make no single slope, as where the spin state changes. The squeezed side alone gives a d ln m/d ln V of 0.66 and the stretched side 0.27, and neither counts as a result.", "The remaining notes are on the crystal's structure and ground state.", "The crystal's relaxation moved far from the starting structure.", "Another structure of this formula, one built by analogy with a form of AgTa₄S₈, in space group P-1, lies 8 meV per atom below the crystal.", "The magnetic order is undecided, since the lowest states are too close to rank with confidence."]}, "run_times": {"this_property": ["r²SCAN+rVV10 relaxation in a fixed cell, 7 runs (13 atoms, 484 k-points, spin-polarised): from 34 s (3 steps) to 58 s (4 steps) on 16 vCPUs (AMD EPYC), summing to 5.1 min."]}}